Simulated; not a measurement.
{"formula": "NiSn3F9", "space_group": "Cc", "property": "Mössbauer parameters", "of": {"nucleus": "119Sn"}, "method": {"name": "r²SCAN", "program": "dft", "known_error": "In our tests its isomer shifts missed 27 measured ones by 0.12 mm/s on average, and its splittings were typically a quarter off, and too large for tin(II)."}, "notes": ["The parameters are for atoms at rest. Velocities are for the γ ray of 23.87 keV. They are calculated without the U, on the structure and in the magnetic order that r²SCAN+U gave. The splitting has the sign of eQVzz, for the excited level's tabulated quadrupole moment Q of −132 mb (Stone, IAEA, INDC(NDS)-0833, 2021). A site's number counts its element's sites in the structure's order.", "The hyperfine field rests on the calculated magnetic order, leaves out its orbital and dipolar parts, and isn't given as a value. At Sb in Pd₂MnSb it was 15% too large (Phys. Rev. C 13, OSTI 7362589).", "The isomer shift is against CaSnO₃ or SnO₂, from the density at the nucleus by a straight line that is fitted to the measured shifts of 27 sites. How well it ranks similar crystals hasn't been tested.", "Spin–orbit coupling is left out, which can move the gradients at and beside Sn. In our tests it moved some heavy elements' by next to nothing, and Bi's in Bi₂Se₃ by over half.", "The gradients are those of the magnetic state, whose order, uneven filling of the orbitals or slight distortion can give a site a gradient or an asymmetry that the structure's symmetry forbids.", "The remaining notes are on the crystal's structure and ground state.", "In our tests on five chlorides and bromides, the gap in r²SCAN with a U was up to 1.5 eV too narrow. We have tested no fluoride, whose gap may be several eV too narrow.", "r²SCAN+U can choose the wrong magnetic order, or give one to a crystal that really has none."], "caution": "The crystal's structure or ground state is in some doubt; see the notes after the results.", "values": {"sites": {"Sn1": {"isomer_shift_mm_per_s": 2.0, "quadrupole_splitting_mm_per_s": -0.95, "Vzz_1e21_V_per_m2": 10.9, "asymmetry": 0.55, "Vzz_axis": "at 73° to its shortest bond (to F)", "contact_hyperfine_field_T": null}, "Sn2": {"isomer_shift_mm_per_s": 3.63, "quadrupole_splitting_mm_per_s": 1.61, "Vzz_1e21_V_per_m2": -19.4, "asymmetry": 0.09, "Vzz_axis": "at 37° to its shortest bond (to F)", "contact_hyperfine_field_T": null}, "Sn3": {"isomer_shift_mm_per_s": 3.63, "quadrupole_splitting_mm_per_s": 1.85, "Vzz_1e21_V_per_m2": -21.9, "asymmetry": 0.35, "Vzz_axis": "at 41° to its shortest bond (to F)", "contact_hyperfine_field_T": null}}, "mean_isomer_shift_mm_per_s": 3.09}, "structure": {"cell": {"a": 13.86, "b": 7.162, "c": 9.412, "beta": 114.5}, "sites": [["Ni", "4a", 0, 0.1902, 0], ["Sn", "4a", 0.0647, 0.4869, 0.2906], ["Sn", "4a", 0.2397, 0.0108, 0.3654], ["Sn", "4a", 0.3309, 0.4334, 0.7065], ["F", "4a", 0.0346, 0.2247, 0.8156], ["F", "4a", 0.0475, 0.4631, 0.0562], ["F", "4a", 0.1475, 0.1116, 0.1422], ["F", "4a", 0.1646, 0.289, 0.4285], ["F", "4a", 0.2057, 0.4023, 0.8123], ["F", "4a", 0.3178, 0.1433, 0.7377], ["F", "4a", 0.3515, 0.2169, 0.3724], ["F", "4a", 0.4395, 0.4375, 0.9404], ["F", "4a", 0.4754, 0.2879, 0.6931]], "relaxed_in": "r²SCAN+U (U = 2.4 eV on Ni)", "starting_structure": "a calculated one from the Alexandria database"}, "ground_state": {"method": "r²SCAN+U", "program": "dft", "energy_above_hull_meV_per_atom": 127, "magnetic_order": "antiferromagnetic"}, "notes_on_the_results": {"notes": ["At Sn1 the calculation gives a contact hyperfine field of size 620.8 T.", "At Sn2 the calculation gives a contact hyperfine field of size 12.9 T.", "At Sn3 the calculation gives a contact hyperfine field of size 6.6 T.", "By Löwdin's projections, Sn1's valence shell holds 1.31 s and 1.15 p electrons, of which the p orbital along the axis of Vzz holds 0.35 electrons, and the two across it 0.40 each on average; Sn2's valence shell holds 1.80 s and 1.04 p electrons, of which the p orbital along the axis of Vzz holds 0.46 electrons, and the two across it 0.29 each on average; Sn3's valence shell holds 1.79 s and 1.08 p electrons, of which the p orbital along the axis of Vzz holds 0.48 electrons, and the two across it 0.30 each on average. These counts move charge from anions to cations, so they compare only between sites with like neighbours, and to about 0.03 electron. In our tests an imbalance of under 0.2 electron followed the gradient poorly. In a few test crystals an s electron was worth about +3.6 mm/s of shift, and a p electron −0.4.", "The remaining notes are on the crystal's structure and ground state.", "A non-collinear magnetic order, of which none was calculated, is likely to be lower."]}, "run_times": {"this_property": ["r²SCAN single point, 2 runs (26 atoms, spin-polarised): 27 s (30 k-points) and 71 s (100 k-points) on 16 vCPUs (AMD EPYC).", "r²SCAN single point with electric field gradients (26 atoms, 100 k-points, spin-polarised): 2.2 min on 16 vCPUs (AMD EPYC).", "r²SCAN single point (26 atoms, 100 k-points, spin-polarised): 2.6 min on 16 vCPUs (AMD EPYC).", "Together these used 1.7 vCPU-hours."]}}